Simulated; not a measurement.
{"formula": "CrPd4Pt", "space_group": "Pmmm", "property": "magnetic ground state among collinear orders", "method": {"name": "r²SCAN", "program": "dft", "known_error": "On metals of V to Ni other than oxides and halides in our tests, it told rightly whether a magnet has a net moment or is an antiferromagnet in 82 of 96, made strong magnets' net moments 14% too large on average, and gave moments to 13 of 22 that have no magnetic order. Its competing phases and elements may have used any of our builds. Put on one zero, their energies agreed within 0.13 meV per atom in nine of ten, but about one magnetic run in fifty ended in another state."}, "notes": ["The moments are spins alone, and a site's is that within a sphere whose radius is about 0.4 of its atom's shortest bond.", "A label such as Pd1 counts that element's sites, in the structure's order.", "The values with spin–orbit coupling rest on a further run, with no atom moved and the spins started along c. All the others leave it out.", "r²SCAN puts the magnetic metals Cr, Fe and Co too low in energy beside many of their compounds, so one that has been made can seem unstable, most of all where that element is among its competing phases.", "Plain r²SCAN's moments in the antiferromagnetic metals that we tested were about right where the measured ones are large, but 1 to 2 μB too high where those are about 2 μB or less. Plain r²SCAN also gives moments, small or large, to many metals that have no magnetic order."], "caution": "Some of these results are doubtful; see the notes after them.", "values": {"magnetic_order": "antiferromagnetic", "kind_of_order_is_decided_in_this_method": true, "net_moment_μB_per_formula_unit": 0.0, "site_moments_μB": {"Cr": [3.25, -3.25], "Pd1": [0.04, -0.04]}, "with_spin_orbit": {"sizes_of_spin_moments_μB": {"Cr": 3.26}}, "without_it_on_the_same_k_points": {"sizes_of_spin_moments_μB": {"Cr": 3.25}}, "list_of_orders": [{"order": "the ground state's order (spins opposed in all of the Cr–Cr pairs at 2.80 Å, none at 3.85 Å and all at 8.28 Å)", "energy_meV_per_magnetic_atom": -221}, {"order": "spins opposed in all of the Cr–Cr pairs at 2.80 Å, all at 3.85 Å and none at 8.28 Å", "energy_meV_per_magnetic_atom": -208}, {"order": "spins opposed in all of the Cr–Cr pairs at 2.80 Å, all at 3.85 Å and all at 8.28 Å", "energy_meV_per_magnetic_atom": -200}, {"order": "spins opposed in all of the Cr–Cr pairs at 2.80 Å, none at 3.85 Å and none at 8.28 Å", "energy_meV_per_magnetic_atom": -196}, {"order": "parallel spins", "energy_meV_per_magnetic_atom": 0}]}, "structure": {"cell": {"a": 2.768, "b": 3.876, "c": 8.277}, "sites": [["Cr", "1a", 0, 0, 0], ["Pd", "2q", 0, 0, 0.3301], ["Pd", "2t", 0.5, 0.5, 0.1618], ["Pt", "1h", 0.5, 0.5, 0.5]], "relaxed_in": "r²SCAN", "starting_structure": "a calculated one from the Alexandria database"}, "ground_state": {"method": "r²SCAN", "program": "dft", "energy_above_hull_meV_per_atom": 58}, "notes_on_the_results": {"notes": ["By their coarse meshes of k-points, the list's energies can be several meV off.", "Spins are opposed in all of the Cr–Cr pairs at 2.77 Å and in none at 3.88 Å. The spins form alternating (101) layers, 2.6 Å apart.", "This is the lowest state found from ten collinear starts. The list's distances and energies, per Cr, are from rougher runs with fewer k-points, on the structure relaxed from parallel spins. With the two compared states relaxed and with the full k-points, this state lies 229 meV per Cr below parallel spins. The list leaves out further states, from −134 up."]}}